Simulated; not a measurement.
{"formula": "NpGe3", "space_group": "Pm-3m", "property": "a calculation that gave no result", "of": {"calculation": "harmonic phonons", "settings": {"functional": "r2SCAN", "listed": true, "wide": true}}, "method": {"name": "harmonic phonons, for the crystal as relaxed in r²SCAN", "program": "dft"}, "notes": ["The remaining notes are on the crystal's structure and ground state.", "A partly filled 5f shell has several states in r²SCAN, and a calculation can end in one that is up to 0.1 eV per atom above the lowest, with another gap and another ranking of the magnetic orders. In our tests, r²SCAN's volumes for metals with moments on uranium, plutonium or americium ran from 6% too small to 15% too large.", "The ground state's moments on neptunium are the spins alone, without the orbital moments that spin–orbit coupling brings. The real moments on neptunium, and their order, may be quite different, and in many such metals they vanish.", "DFT can miss strong correlation in the 5f bands of neptunium, so the real states at the Fermi level may be quite different.", "r²SCAN can give a metal moments that are too large, or that the real one lacks, and can choose the wrong order."], "caution": "Some of these results are doubtful; see the notes after them.", "structure": {"cell": {"a": 4.253}, "sites": [["Np", "1a", 0, 0, 0], ["Ge", "3c", 0, 0.5, 0.5]], "relaxed_in": "r²SCAN", "starting_structure": "a calculated one from the Materials Project"}, "ground_state": {"method": "r²SCAN", "program": "dft", "energy_above_hull_meV_per_atom": 42, "magnetic_order": "antiferromagnetic"}, "notes_on_the_results": {"notes": ["The spectrum isn't settled, since shifts of the atoms by about 0.003 Å changed the energy or the moments by more than harmonic forces allow.", "The remaining notes are on the crystal's structure and ground state.", "In its magnetic order, a distortion strains the crystal by up to 1.3%, which is averaged out in the structure that is given."]}, "run_times": {"this_calculation": ["r²SCAN single point, 7 runs (8 atoms, 1,000 k-points, spin-polarised): 15 s to 30 min each on 16 vCPUs, summing to 2.2 h."]}}